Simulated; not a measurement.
{"formula": "SrNiP", "space_group": "P2_13", "property": "relaxed structure and formation energy", "method": {"name": "r²SCAN", "program": "dft", "known_error": "On compounds other than oxides and halides in our tests, it missed measured formation enthalpies by 0.06 eV per atom and volumes by 1.6% on average. Its competing phases and elements may have used any of our builds. Put on one zero, their energies agreed within 0.13 meV per atom in nine of ten, but about one magnetic run in fifty ended in another state."}, "notes": ["A learned potential took the relaxation's first steps, and DFT finished it. No distortion of lower symmetry was looked for, except any that an order of spins or orbitals brings, so the crystal may be unstable against one.", "The hull is built from a list of measured and predicted phases of these elements, in the same method. Most of those were relaxed by a learned potential and then loosely by DFT, which in a few left the potential's cell as it was.", "In our tests the cohesive energies of 22 transition metals missed by 0.4 eV per atom on average, and a compound carries its elements' errors in proportion.", "The states at the Fermi level are averaged over about 0.1 eV.", "The formation energy is relative to fcc Sr (ferromagnetic in r²SCAN, unlike the real metal; the moments lower that metal by about 8 meV per Sr atom), ferromagnetic fcc Ni and black P (measured enthalpies usually start from red P or else from white P, which lies higher)."], "structure": {"cell": {"a": 6.161}, "sites": [["Sr", "4a", 0.1167, 0.1167, 0.1167], ["Ni", "4a", 0.4021, 0.4021, 0.4021], ["P", "4a", 0.8347, 0.8347, 0.8347]], "relaxed_in": "r²SCAN", "before_relaxation": {"source": "a calculated one from the Alexandria database", "space_group": "P2_13", "cell": {"a": 6.198}, "sites": [["Sr", "4a", 0.1145, 0.1145, 0.1145], ["Ni", "4a", 0.4035, 0.4035, 0.4035], ["P", "4a", 0.8335, 0.8335, 0.8335]]}}, "values": {"formation_energy_eV_per_atom": -0.952, "energy_above_hull_meV_per_atom": 53, "cohesive_energy_eV_per_atom": 4.23, "band_gap_eV": 0.0, "states_at_fermi_level_per_eV_per_atom": 0.31, "unenhanced_sommerfeld_coefficient_mJ_per_K2_per_mol_of_atoms": 0.73, "density_g_per_cm3": 5.04, "volume_Å3_per_atom": 19.48, "magnetic_order": "none", "dimensions_of_bonding": 3, "is_polar": false, "nearest_neighbours_Å": {"Ni–P": 2.22, "Sr–P": 3.01}, "neighbours": {"Sr": "4 P (1 at 3.01 and 3 at 3.10 Å) and 1 Ni at 3.05 Å [SrP₄, all to one side, with angles of 78 and 116°; 3 more P at 3.65 Å]", "Ni": "3 P at 2.22 Å [NiP₃ trigonal plane]", "P": "3 Ni at 2.22 Å and 4 Sr (1 at 3.01 and 3 at 3.10 Å)"}, "shortest_distances_of_other_pairs_Å": {"Sr–Sr": 3.78, "Ni–Ni": 3.8}, "lowest_mixture_of_other_formulas": [{"formula": "Sr2Ni7P4", "space_group": "Pmn2_1", "share_of_atoms": 0.542, "formation_energy_eV_per_atom": -0.743, "structure_is_by_analogy": true}, {"formula": "Sr3P2", "space_group": "I-42d", "share_of_atoms": 0.417, "formation_energy_eV_per_atom": -1.259, "structure_is_from": "the Materials Project"}, {"formula": "Ni", "share_of_atoms": 0.042}], "energy_above_that_mixture_meV_per_atom": -25}, "notes_on_the_results": {"notes": ["Through its 4 P, Sr shares edges with 3 Ni, and corners with 12 Sr (Sr–P–Sr 75 to 135°) and 6 Ni. Through its 3 P, Ni shares edges with 3 Sr, and corners with 6 Sr and 6 Ni (Ni–P–Ni 118°).", "The crystal lies 53 meV per atom above another structure of this formula, one built by analogy with a form of BaPdP, in space group Cmce. That structure has a formation energy of −1.005 eV per atom and 20.5 Å³ per atom, and is listed with 12 atoms in its primitive cell. On its own mesh of k-points, that structure's gap is zero in r²SCAN.", "No lower state came from starting with parallel or opposed spins."]}, "run_times": {"relaxation_and_ground_state": ["The learned potential PET-OMat, first guess at the structure, which DFT may not use (12 atoms): 9 s on 4 vCPUs (AMD EPYC).", "r²SCAN single point, 6 runs (12 atoms): from 11 s (128 k-points, light settings) to 22 s (432 k-points) on 4 vCPUs (AMD EPYC), summing to 93 s.", "r²SCAN single point, 5 runs (spin-polarised, light settings): from 12 s (12 atoms, 128 k-points) to 19 s (24 atoms, 64 k-points) on 16 vCPUs (AMD EPYC), summing to 74 s.", "r²SCAN relaxation (12 atoms, 250 k-points, 5 steps): 9 s on 16 vCPUs (AMD EPYC).", "r²SCAN single point with band energies (12 atoms, 250 k-points, bands at 60 k-points): 9 s on 16 vCPUs (AMD EPYC).", "Together these used 31 vCPU-minutes."]}}